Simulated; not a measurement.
{"formula": "VCrRh", "space_group": "P4/nmm", "property": "magnetic ordering temperature, exchange couplings and magnons", "method": {"name": "r²SCAN linear response, with a classical Monte Carlo", "program": "The DFT code and UppASD 6.0.2"}, "notes": ["The spins are turned slightly, with all the electrons free to relax, and the energy is mapped on E = −Σ J e·e over pairs of unit vectors, so a positive J favours parallel spins.", "The Curie–Weiss temperature is much rougher than an ordering temperature, and can have the wrong sign where couplings compete.", "A coupling's neighbours are the number of such pairs that an atom of its first site has, on average.", "The remaining notes are on the crystal's structure and ground state.", "r²SCAN puts the magnetic metals Cr, Fe and Co too low in energy beside many of their compounds, so one that has been made can seem unstable, most of all where that element is among its competing phases.", "r²SCAN can give a metal moments that are too large, or that the real one lacks, and can choose the wrong order."], "caution": "Some of these results are doubtful; see the notes after them.", "structure": {"origin_choice": 2, "cell": {"a": 2.937, "c": 9.267}, "sites": [["V", "2c", 0.25, 0.25, 0.242], ["Cr", "2c", 0.25, 0.25, 0.923], ["Rh", "2c", 0.25, 0.25, 0.6092]], "relaxed_in": "r²SCAN", "starting_structure": "a calculated one from the Alexandria database"}, "values": {"neel_temperature_K": 1350, "mean_field_temperature_K": 2590, "curie_weiss_temperature_K": -3830, "model_keeps_the_order": true, "magnon_bandwidth_meV": 801, "fastest_magnon_speed_km_per_s": 160, "mean_spins_with_what_they_induce_μB": {"V": 1.12, "Cr": 2.06}, "chief_couplings": [{"pair": "Cr–Cr", "distance_Å": 2.52, "neighbours": 4, "spins": "opposed", "J_meV": -154.1}, {"pair": "Cr–Cr", "distance_Å": 2.94, "neighbours": 4, "spins": "parallel", "J_meV": -14.5}, {"pair": "Cr–Cr", "distance_Å": 4.15, "neighbours": 4, "spins": "parallel", "J_meV": -16.1}, {"pair": "Cr–Cr", "distance_Å": 4.86, "neighbours": 8, "spins": "opposed", "J_meV": -10.1}, {"pair": "V–Cr", "distance_Å": 2.58, "neighbours": 4, "spins": "opposed", "J_meV": -77.4}, {"pair": "V–Cr", "distance_Å": 2.96, "neighbours": 1, "spins": "parallel", "J_meV": -19.7}, {"pair": "V–Cr", "distance_Å": 4.17, "neighbours": 4, "spins": "parallel", "J_meV": -6.2}, {"pair": "V–Cr", "distance_Å": 7.56, "neighbours": 4, "spins": "opposed", "J_meV": 2.0}, {"pair": "V–V", "distance_Å": 2.94, "neighbours": 4, "spins": "parallel", "J_meV": -7.8}, {"pair": "V–V", "distance_Å": 4.15, "neighbours": 4, "spins": "parallel", "J_meV": -1.0}]}, "ground_state": {"method": "r²SCAN", "program": "dft", "energy_above_hull_meV_per_atom": 100, "magnetic_order": "antiferromagnetic"}, "notes_on_the_results": {"notes": ["The state that began with all its spins parallel has lost its moments, and lies 69 meV per spin above this order in r²SCAN, which is far less than parallel spins do in the model. So its spins don't follow the model, and none of these values can be relied on.", "In this calculation it is a metal.", "All of one atom's couplings add up to: V +269, Cr +824 meV. In such a sum each counts as positive where it favours this order. The model fades them out between 12 and 24 Å, and each sum is of the faded ones, though the chief couplings are given whole. In the model, parallel spins lie 682 meV per spin above this order, with the structure held.", "In the model this order is stable against every small turn, so no spiral, canting or other order lies lower.", "In one direction its order has next to no stiffness, since its layers or chains are hardly coupled or since couplings cancel, and a lone layer or chain of such spins never quite orders. So the Monte Carlo's figure is only an estimate: the temperature at which the order spreads across the finite sample that was simulated, or across one of its layers. Whether and where the real crystal orders would depend on its anisotropy and on quantum fluctuations, which are left out.", "The magnons are from linear spin-wave theory without anisotropy. The long waves' speed in the slowest direction couldn't be settled. The higher magnons would be broadened by the electrons' spin flips.", "The response is on a k-mesh of 867 points, with a smearing of 0.1 eV.", "A metal's distant couplings converge slowly. In our test on 142 metals of up to 16 atoms, by the force theorem, a k-mesh 1.5 times as fine, with the couplings faded out by 36 Å, changed the mean-field temperature by a median 1%. It changed those stiffnesses and magnon speeds that we would give as values by a median 3%, and one in ten by over 14%, and it reversed the order's stability against small turns in 9 of the metals."]}, "run_times": {"this_property": ["r²SCAN single point (12 atoms, 98 k-points, spin-polarised, light settings): 6 s on 4 vCPUs (AMD EPYC).", "r²SCAN single point with exchange couplings (12 atoms, 867 k-points, spin-polarised): 7.2 min on 16 vCPUs (Intel Xeon).", "UppASD, classical Heisenberg Monte Carlo temperature scan with the model's ground state and spin waves (8 spins and 11,732 couplings per cell, supercells of some thousands of spins): 27 min on 4 vCPUs (AMD EPYC).", "Together these used 3.7 vCPU-hours."]}}